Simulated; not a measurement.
{"formula": "AlAs", "crystal": "AlAs", "space_group": "F-43m", "property": "how much a point defect lowers the lattice thermal conductivity", "of": {"defect": "Sb on Al's site", "site": "4a (0, 0, 0)", "charge": 0, "unpaired_electrons": 0, "guest's_distance_from_that_site_in_r²SCAN_Å": 0.0, "masses_amu": {"Sb": 121.8, "Al": 27.0}, "1e20_per_cm3_as_percent_of_the_atoms": 0.23}, "series": ["Defects on Al's site in AlAs, at a charge of 0, as scatterers of heat", "Sb on Al's site in AlAs, at each charge, as a scatterer of heat", "Sb on Al's site in different crystals, at a charge of 0, as a scatterer of heat"], "method": {"programs": "VASP 6.6.1 for the forces, phono3py 4.13 for three-phonon scattering and the Boltzmann equation, FourPhonon 1.3 for four-phonon scattering, and our own scripts for the sum over the three lowest branches, isotope scattering (by Tamura's formula), relaxations, force constants and T-matrix", "steps": ["The defect's spin and starting structure were taken from a separate search of ours in VASP, among several structures. By that search's energies in r²SCAN, set against HSE06's band edges, this is its stable charge for Fermi levels from 1.41 to 2.09 eV above the valence-band top, in a gap of 2.09 eV.", "It was relaxed in r²SCAN in supercells of 64 and 216 sites, and from r²SCAN's structure in HSE06 and in PBEsol in 64, each at that method's own lattice constants. Since one k-point can distort a defect in the small supercell, r²SCAN relaxed it there with 4 symmetric ones, and the force that one alone then leaves was taken out of the other two methods' relaxations. Its distances and stretching constants are given for the large supercell in r²SCAN, and for the small one in the other two.", "In each of those, force constants were calculated for the guest and its first neighbours, and for any far-moved or spin-bearing atoms and their neighbours, by moves of ±0.02 Å, with symmetry used for equivalent atoms. In r²SCAN's small supercell that was done for the nearest 17 atoms, out to about the second neighbours, and every method takes the outer ones' part from there. HSE06 and PBEsol take the change from the small supercell to the large one from r²SCAN. Further out, to about 11 Å, the change in the force constants comes from the defect's strain and the pure crystal's third-order constants.", "Each phonon's rate of scattering is the T-matrix's, which holds to all orders for one defect in an endless crystal (after Mingo and others, 2010). It's averaged over the defect's orientations, multiplied by the concentration, and added to the phonon's other rates. A rate that is given for a frequency is a weighted mean over the phonons within about 12% of it, each scaled to it as the fourth power (or within about 20% and as the square, for the pure crystal's). So near a sharp resonance it can be far from the rate at that very frequency. Mass and bonds interfere, so their separate parts don't add up to the whole. A resonance here is a frequency at which one scattering channel's phase shift rises through an odd multiple of π/2, where that channel scatters as strongly as it can. It may be sharp or very broad, and is counted only if the shift goes on by at least 0.1π before it falls back. The shifts are found with the crystal's spectrum smoothed over about 0.2% of its highest frequency, so a resonance that needs a sharper feature of that spectrum, such as a flat band's edge, isn't counted. In 200 tests on coarser grids of frequencies and wavevectors, 96% gave the same result within 3%. In the others the lowest resonance moved by up to 60%, or was found on only one grid.", "The pure crystal was relaxed in each method, at 0 K and with no thermal expansion. HSE06's was relaxed in r²SCAN with the hybrid's change in the forces and stress added, as found in a supercell of 64 atoms.", "Its harmonic force constants come from moving each atom by ±0.02 Å, in r²SCAN in a supercell of 216 atoms. HSE06's and PBEsol's are those, plus the method's own difference from r²SCAN in 64 atoms. Each supercell has one k-point, away from Γ, and a cutoff of 420 eV. The dipoles' long-range part has VASP's Born charges in PBEsol, and the electronic permittivity in r²SCAN from our DFT code. It's multiplied by 0.99 in HSE06 and 0.89 in PBEsol, as fitted to their distant force constants.", "Its third- and fourth-order constants were fitted to the forces in small, randomly shaken supercells, in r²SCAN and in PBEsol. HSE06 has no fit of its own. It takes r²SCAN's, with the third order multiplied by 1.01, the ratio of the two methods' cubic forces in one shaken supercell.", "The conductivity is the lattice's alone, with three-phonon, four-phonon and natural isotope scattering, and is a mean over directions unless one is named. Relaxation times were summed over a mesh of 29,791 wavevectors, except in the three lowest branches, which our own script summed over 6,000 distinct ones that crowd towards Γ. There the three- and four-phonon rates are interpolated, with the three-phonon ones near Γ calculated on meshes two and four times as fine. For longer waves than were calculated, both are taken to fall as the square of the frequency. What the full solution of the Boltzmann equation adds to the relaxation times' result was taken from a mesh of 9,261 wavevectors, and the tunnelling between branches was added."], "known_error": "This method missed our pass mark against measurements at 300 K. For 11 impurities that give few free carriers, r²SCAN's added thermal resistivity is typically off by a factor of 1.6, either way, where the mark was 1.5. The worst three are off by 2.5 to 3, and the conductivity itself typically by 22%. Of 21 pairs of their samples that differ clearly, 15 are in the right order. A twelfth impurity gave no result. The change in the force constants is cut off beyond the nearest atoms, in every method alike. Against r²SCAN's own forces for a frozen sound wave, on ten dopants, that put the bonds' part of the scattering off by about 10% in the middle of the acoustic band, and by a typical factor of 1.5 (2.7 at worst) at the lowest frequencies tested, either way. Against published calculations of 12 defects, r²SCAN's added resistivity is within 40% for nine. For three shallow dopants it's about two to four times smaller than theirs, which we haven't explained."}, "results": {"r²SCAN": {"mean_conductivity_at_300_K_W_per_m_K": {"pure": 99.9, "1e17 per cm³": 98.7, "1e18 per cm³": 90.7, "1e19 per cm³": 61.3, "1e20 per cm³": 22.9, "1e21 per cm³": 5.94}, "defects_per_cm3_that_lower_it_by": {"a tenth": 1.1e+18, "half": 1.8e+19}, "with_1e20_defects_per_cm3": {"fall_at_300_K_percent": 77, "added_thermal_resistivity_at_300_K_m_K_per_kW": 34, "conductivity_at_300_K_with_part_of_the_scattering_W_per_m_K": {"the change of mass alone": 40.8, "the change of the bonds alone": 26.4}, "other_conductivities_W_per_m_K": {"at 200 K": {"pure": 173, "with_defects": 28.6}, "at 400 K": {"pure": 68.4, "with_defects": 19.3}, "at 600 K": {"pure": 39.9, "with_defects": 14.9}, "with boundaries that limit free paths to 20 nm, at 300 K": {"pure": 9.52, "with_defects": 6.35}, "with boundaries that limit free paths to 100 nm, at 300 K": {"pure": 27.6, "with_defects": 11.6}, "with boundaries that limit free paths to 1000 nm, at 300 K": {"pure": 68.7, "with_defects": 16.5}}, "below_which_half_of_the_heat_is_carried_by_relaxation_times_at_300_K": {"frequency_THz": {"pure": 2.5}, "free_path_nm": {"pure": 350}}, "mean_scattering_rates_of_phonons_at_300_K_per_ns": {"0.5 THz": {"by_the_defects": 0.31, "by_their_mass_alone": 0.027, "by_their_bonds_alone": 0.27, "in_the_pure_crystal": 1.0}, "1 THz": {"by_the_defects": 13, "by_their_mass_alone": 0.58, "by_their_bonds_alone": 7.6, "in_the_pure_crystal": 3.3}, "1.5 THz": {"by_the_defects": 410, "by_their_mass_alone": 5.5, "by_their_bonds_alone": 240, "in_the_pure_crystal": 4.8}, "2 THz": {"by_the_defects": 100, "by_their_mass_alone": 55, "by_their_bonds_alone": 130, "in_the_pure_crystal": 7.1}, "3 THz": {"by_the_defects": 80, "by_their_mass_alone": 45, "by_their_bonds_alone": 72, "in_the_pure_crystal": 18}, "4 THz": {"by_the_defects": 65, "by_their_mass_alone": 31, "by_their_bonds_alone": 56, "in_the_pure_crystal": 54}}}, "lowest_resonance": {"frequency_THz": 1.4}, "the_guest's_neighbours": [{"to": "4 As", "distance_Å": 2.76, "stretching_constant_eV_per_Å2": 4.2}], "Al's_neighbours_in_the_pure_crystal": [{"to": "4 As", "distance_Å": 2.46, "stretching_constant_eV_per_Å2": 5.8}], "principal_stiffnesses_against_moving_that_atom_alone_eV_per_Å2": {"Sb": [8.3, 8.3, 8.3], "Al in the pure crystal": [10.1, 10.1, 10.1]}}, "HSE06": {"mean_conductivity_at_300_K_W_per_m_K": {"pure": 99.6, "1e17 per cm³": 98.1, "1e18 per cm³": 89.4, "1e19 per cm³": 59.7, "1e20 per cm³": 21.9, "1e21 per cm³": 5.53}, "defects_per_cm3_that_lower_it_by": {"a tenth": 9.8e+17, "half": 1.7e+19}, "with_1e20_defects_per_cm3": {"fall_at_300_K_percent": 78, "added_thermal_resistivity_at_300_K_m_K_per_kW": 36, "conductivity_at_300_K_with_part_of_the_scattering_W_per_m_K": {"the change of mass alone": 40.9, "the change of the bonds alone": 25.3}, "other_conductivities_W_per_m_K": {"at 200 K": {"pure": 173, "with_defects": 27.1}, "at 400 K": {"pure": 68.3, "with_defects": 18.6}, "at 600 K": {"pure": 40.2, "with_defects": 14.4}, "with boundaries that limit free paths to 20 nm, at 300 K": {"pure": 9.58, "with_defects": 6.34}, "with boundaries that limit free paths to 100 nm, at 300 K": {"pure": 27.6, "with_defects": 11.5}, "with boundaries that limit free paths to 1000 nm, at 300 K": {"pure": 68.2, "with_defects": 16.1}}, "below_which_half_of_the_heat_is_carried_by_relaxation_times_at_300_K": {"frequency_THz": {"pure": 2.5}, "free_path_nm": {"pure": 360}}, "mean_scattering_rates_of_phonons_at_300_K_per_ns": {"0.5 THz": {"by_the_defects": 0.41, "by_their_mass_alone": 0.027, "by_their_bonds_alone": 0.36, "in_the_pure_crystal": 1.1}, "1 THz": {"by_the_defects": 20, "by_their_mass_alone": 0.59, "by_their_bonds_alone": 12, "in_the_pure_crystal": 3.3}, "1.5 THz": {"by_the_defects": 300, "by_their_mass_alone": 5.7, "by_their_bonds_alone": 400, "in_the_pure_crystal": 4.5}, "2 THz": {"by_the_defects": 110, "by_their_mass_alone": 60, "by_their_bonds_alone": 110, "in_the_pure_crystal": 7.2}, "3 THz": {"by_the_defects": 80, "by_their_mass_alone": 43, "by_their_bonds_alone": 71, "in_the_pure_crystal": 19}, "4 THz": {"by_the_defects": 66, "by_their_mass_alone": 31, "by_their_bonds_alone": 58, "in_the_pure_crystal": 46}}}, "lowest_resonance": {"frequency_THz": 1.3}, "the_guest's_neighbours": [{"to": "4 As", "distance_Å": 2.73, "stretching_constant_eV_per_Å2": 4.6}], "Al's_neighbours_in_the_pure_crystal": [{"to": "4 As", "distance_Å": 2.46, "stretching_constant_eV_per_Å2": 5.9}], "principal_stiffnesses_against_moving_that_atom_alone_eV_per_Å2": {"Sb": [8.6, 8.6, 8.6], "Al in the pure crystal": [10.2, 10.2, 10.2]}}, "PBEsol": {"mean_conductivity_at_300_K_W_per_m_K": {"pure": 70.6, "1e17 per cm³": 69.6, "1e18 per cm³": 63.7, "1e19 per cm³": 46.0, "1e20 per cm³": 20.4, "1e21 per cm³": 5.8}, "defects_per_cm3_that_lower_it_by": {"a tenth": 1e+18, "half": 2.6e+19}, "with_1e20_defects_per_cm3": {"fall_at_300_K_percent": 71, "added_thermal_resistivity_at_300_K_m_K_per_kW": 35, "conductivity_at_300_K_with_part_of_the_scattering_W_per_m_K": {"the change of mass alone": 34.6, "the change of the bonds alone": 23.0}, "other_conductivities_W_per_m_K": {"at 200 K": {"pure": 122, "with_defects": 26.3}, "at 400 K": {"pure": 48.3, "with_defects": 16.8}, "at 600 K": {"pure": 28.2, "with_defects": 12.4}, "with boundaries that limit free paths to 20 nm, at 300 K": {"pure": 8.2, "with_defects": 5.66}, "with boundaries that limit free paths to 100 nm, at 300 K": {"pure": 21.5, "with_defects": 10.2}, "with boundaries that limit free paths to 1000 nm, at 300 K": {"pure": 47.8, "with_defects": 14.8}}, "below_which_half_of_the_heat_is_carried_by_relaxation_times_at_300_K": {"frequency_THz": {"pure": 2.1}, "free_path_nm": {"pure": 310}}, "mean_scattering_rates_of_phonons_at_300_K_per_ns": {"0.5 THz": {"by_the_defects": 0.36, "by_their_mass_alone": 0.034, "by_their_bonds_alone": 0.3, "in_the_pure_crystal": 1.4}, "1 THz": {"by_the_defects": 18, "by_their_mass_alone": 0.81, "by_their_bonds_alone": 9.0, "in_the_pure_crystal": 3.4}, "1.5 THz": {"by_the_defects": 170, "by_their_mass_alone": 10, "by_their_bonds_alone": 290, "in_the_pure_crystal": 5.1}, "2 THz": {"by_the_defects": 130, "by_their_mass_alone": 85, "by_their_bonds_alone": 120, "in_the_pure_crystal": 14}, "3 THz": {"by_the_defects": 64, "by_their_mass_alone": 28, "by_their_bonds_alone": 57, "in_the_pure_crystal": 35}, "4 THz": {"by_the_defects": 53, "by_their_mass_alone": 24, "by_their_bonds_alone": 48, "in_the_pure_crystal": 43}}}, "lowest_resonance": {"frequency_THz": 1.3}, "the_guest's_neighbours": [{"to": "4 As", "distance_Å": 2.74, "stretching_constant_eV_per_Å2": 4.5}], "Al's_neighbours_in_the_pure_crystal": [{"to": "4 As", "distance_Å": 2.46, "stretching_constant_eV_per_Å2": 5.8}], "principal_stiffnesses_against_moving_that_atom_alone_eV_per_Å2": {"Sb": [8.0, 8.0, 8.0], "Al in the pure crystal": [9.6, 9.6, 9.6]}}}, "agreement": "At 300 K, 1e20 of these defects per cm³ lower the mean conductivity by 77% in r²SCAN, 78% in HSE06 and 71% in PBEsol. So the methods agree closely on the added resistivity, whose largest value is 1.06 times the smallest. Beside that of the Al that it replaces, the guest's mean stiffness is 18% lower in r²SCAN, 15% lower in HSE06 and 16% lower in PBEsol. In every method the change of the bonds alone scatters more than that of mass. The lowest resonance is at 1.4 THz in r²SCAN, 1.3 THz in HSE06 and 1.3 THz in PBEsol.", "structure": {"host": {"cell_in_Å": {"r²SCAN": {"a": 5.677}, "HSE06": {"a": 5.676}, "PBEsol": {"a": 5.682}}, "sites_in_r²SCAN": [["Al", "4a", 0.0, 0.0, 0.0], ["As", "4c", 0.25, 0.25, 0.25]], "starting_structure": "a measured one from the Crystallography Open Database"}, "the_guest's_place_in_r²SCAN_as_fractions_of_the_cell": [0.0, 0.0, 0.0], "nearby_atoms_in_r²SCAN_in_Å_from_the_guest_with_x_along_a_and_y_in_the_plane_of_a_and_b": [["Sb", 0.0, 0.0, 0.0], ["As", 1.59, 1.59, 1.59], ["As", -1.59, -1.59, 1.59], ["As", -1.59, 1.59, -1.59], ["As", 1.59, -1.59, -1.59], ["Al", 2.89, 2.89, 0.0], ["Al", -2.89, -2.89, 0.0], ["Al", -2.89, 0.0, -2.89], ["Al", 0.0, 2.89, -2.89], ["Al", 2.89, 0.0, 2.89], ["Al", 0.0, -2.89, 2.89], ["Al", 2.89, -2.89, 0.0], ["Al", 0.0, -2.89, -2.89], ["Al", 2.89, 0.0, -2.89], ["Al", -2.89, 2.89, 0.0], ["Al", -2.89, 0.0, 2.89], ["Al", 0.0, 2.89, 2.89]]}, "notes": {"on all the methods": ["These values are for this defect alone, spread at random, with no clusters or precipitates. The higher concentrations may be far more than the crystal can dissolve.", "Spin–orbit coupling is left out.", "In r²SCAN, the added resistivity at 1e20 per cm³ changes by 1.6% without the finest mesh of wavevectors, by relaxation times, and by 0.29% if the second neighbours' own force constants come from the strain alone.", "In the small supercell, one k-point leaves a force of up to 0.29 eV/Å in r²SCAN on the structure that was relaxed with several. So the defect feels its periodic images strongly there, and the other methods' differences from r²SCAN are less sure.", "The pure crystal's own force constants and scattering rates were calculated once beforehand, in 100 core-hours, which the runs below leave out."], "on r²SCAN": ["Left free, it lost some of the symmetry of r²SCAN's structure in the small supercell, but gained only 4 meV by that. The single k-point lacks that symmetry too and is the likely cause, so it was relaxed again with the symmetry held, and that is the structure used."], "on HSE06": ["Force constants that should be equal differ from their mean by up to 0.32 eV/Å², or 3% of a host atom's stiffness, so they are rough.", "Left free, it lost some of the symmetry of r²SCAN's structure in the small supercell, but gained only 2 meV by that. The single k-point lacks that symmetry too and is the likely cause, so it was relaxed again with the symmetry held, and that is the structure used."], "on PBEsol": ["Left free, it lost some of the symmetry of r²SCAN's structure in the small supercell, but gained under 1 meV by that. The single k-point lacks that symmetry too and is the likely cause, so it was relaxed again with the symmetry held, and that is the structure used."]}, "run_times": ["r²SCAN relaxation in VASP, 4 runs (64 to 216 atoms): 328 to 1,598 s each on 32 vCPUs (AMD EPYC, Intel Xeon).", "r²SCAN relaxation in VASP (64 atoms): 51 s on 16 vCPUs (AMD EPYC).", "r²SCAN force constants in VASP (64 atoms): 442 s on 16 vCPUs (AMD EPYC).", "the change in the force constants, and the supercell's stability, 4 runs: 1 to 2 s each on 4 vCPUs (AMD EPYC, Intel Xeon).", "r²SCAN force constants in VASP, 2 runs (216 atoms): 1,281 to 2,922 s each on 32 vCPUs (AMD EPYC, Intel Xeon).", "the change in the force constants, matched between the supercells, 3 runs: 1 to 2 s each on 4 vCPUs (Intel Xeon).", "the T-matrix, and the Boltzmann equation in phono3py, 3 runs: 426 to 463 s each on 16 vCPUs (AMD EPYC).", "the scattering's phase shifts, for any resonances, 3 runs: 78 to 95 s each on 16 vCPUs (AMD EPYC, Intel Xeon).", "HSE06 relaxation in VASP, 2 runs (64 atoms): 311 to 1,018 s each on 16 vCPUs (AMD EPYC, Intel Xeon).", "HSE06 force constants in VASP (64 atoms): 1,318 s on 16 vCPUs (AMD EPYC).", "PBEsol relaxation in VASP, 2 runs (64 atoms): 42 to 253 s each on 16 vCPUs (AMD EPYC).", "PBEsol force constants in VASP (64 atoms): 145 s on 16 vCPUs (AMD EPYC)."]}